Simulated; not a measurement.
{"formula": "K3In3RuO8", "space_group": "R-3m", "property": "electric field gradients and quadrupole couplings", "method": {"name": "r²SCAN", "program": "dft", "known_error": "In our tests on 74 crystals, none a known magnet or with a U, 83 quadrupole couplings lay typically 10% from the measured ones, but small ones can be far off, and in four salts with nearly degenerate d orbitals Fe's Mössbauer splittings were mostly 1.6 to 3 times too large."}, "notes": ["The gradients are for atoms at rest. Vzz is the tensor's principal value of largest size. A coupling is the size of eQVzz/h, for the isotope's tabulated quadrupole moment Q (Stone, IAEA, INDC(NDS)-0833, 2021). A site's number counts its element's sites in the structure's order.", "Spin–orbit coupling is left out, which can move the gradients at and beside In. In our tests it moved some heavy elements' by next to nothing, and Bi's in Bi₂Se₃ by over half.", "The gradients are those of the magnetic state, whose order, uneven filling of the orbitals or slight distortion can give a site a gradient or an asymmetry that the structure's symmetry forbids. Where it makes a site's atoms differ, the largest is given. An NQR line leaves out the hyperfine field of that order, which would split it.", "The remaining notes are on the crystal's structure and ground state.", "r²SCAN can choose the wrong magnetic order, or give one to a crystal that really has none."], "caution": "Some of these results are doubtful; see the notes after them.", "values": {"sites": {"K": {"Vzz_1e21_V_per_m2": -4.98, "asymmetry": 0.22, "isotope": "39K", "quadrupole_coupling_size_MHz": 7.27, "highest_NQR_line_MHz": 3.66}, "In": {"Vzz_1e21_V_per_m2": 9.13, "asymmetry": 0.0, "Vzz_axis": "at 76° to its shortest bond (to O)", "isotope": "115In", "quadrupole_coupling_size_MHz": 171, "highest_NQR_line_MHz": 28.4}, "Ru": {"Vzz_1e21_V_per_m2": -19.6, "asymmetry": 0.0, "isotope": "101Ru", "quadrupole_coupling_size_MHz": 218, "highest_NQR_line_MHz": 65.5}, "O1": {"Vzz_1e21_V_per_m2": -2.6, "asymmetry": 0.0, "isotope": "17O", "quadrupole_coupling_size_MHz": 1.61, "highest_NQR_line_MHz": 0.483}, "O2": {"Vzz_1e21_V_per_m2": 5.19, "asymmetry": 0.82, "isotope": "17O", "quadrupole_coupling_size_MHz": 3.21, "highest_NQR_line_MHz": 0.875}}}, "structure": {"cell": {"a": 6.496, "c": 18.449}, "sites": [["K", "9d", 0.5, 0, 0.5], ["In", "9e", 0.5, 0, 0], ["Ru", "3a", 0, 0, 0], ["O", "6c", 0, 0, 0.2725], ["O", "18h", 0.1549, 0.8451, 0.0574]], "relaxed_in": "r²SCAN", "starting_structure": "a calculated one from the Alexandria database"}, "ground_state": {"method": "r²SCAN", "program": "dft", "energy_above_hull_meV_per_atom": 21, "magnetic_order": "ferromagnetic", "kind_of_order_is_decided_in_this_method": false}, "notes_on_the_results": {"notes": ["Among the atoms of In, Vzz lies along 3 different directions.", "By Löwdin's projections, In's p orbital along the axis of Vzz holds 0.39 electrons, and the two across it 0.41 each on average. These counts move charge from anions to cations, so they compare only between sites with like neighbours, and to about 0.03 electron. In our tests an imbalance of under 0.2 electron followed the gradient poorly.", "Where the asymmetry is near 1, Vzz's sign and axis say little.", "The remaining notes are on the crystal's structure and ground state.", "The magnetic order is undecided, since the lowest states are too close to rank with confidence.", "The gap depends on the order: in r²SCAN and on the same k-points, another state, with opposed spins and no net moment, has a gap that is 0.07 eV wider.", "Without a U, the gap in r²SCAN of a compound with moments on an open d shell can be several times too narrow.", "The ground state leaves out spin–orbit coupling, which is strong on Ru, and can change or remove the moments, and with them the order and any gap."]}, "run_times": {"this_property": ["r²SCAN single point with electric field gradients (15 atoms, 200 k-points, spin-polarised): 18 s on 16 vCPUs (Intel Xeon).", "r²SCAN single point (15 atoms, 200 k-points, spin-polarised): 23 s on 16 vCPUs (Intel Xeon).", "Together these used 11 vCPU-minutes."]}}